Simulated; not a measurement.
{"formula": "C16H11Cl7CoN3", "space_group": "P-1", "property": "Bader charges", "method": {"name": "r²SCAN+rVV10, with Bader's analysis of the density", "program": "our DFT code", "known_error": "In our tests on over 100 crystals, our DFT code's and VASP's mean charges of an element differed by 0.01 e in the median, and by about 0.3 e at most, in perchlorates, where our DFT code's match a calculation with all the electrons."}, "notes": ["Sites are numbered by element in the order of the structure's list, and are given only where an element's atoms differ by 0.05 e or more.", "A Bader charge is not an oxidation state: in a salt it's usually smaller, and in an alloy it also counts how the atoms share the space.", "Our own script averages the atoms' charges, and gives any maximum of the density on a bond between two like atoms of a non-metal or metalloid to those atoms.", "The remaining notes are on the crystal's structure and ground state.", "In a crystal of molecules, the gap in r²SCAN+rVV10 was typically 35 to 45% narrower than by G₀W₀ in our tests."], "structure": {"cell": {"a": 8.342, "b": 10.47, "c": 11.545, "alpha": 92.8, "beta": 110.35, "gamma": 89.03}, "sites": [["Co", "2i", 0.1809, 0.1897, 0.3043], ["C", "2i", 0.0081, 0.2002, 0.5912], ["C", "2i", 0.0275, 0.1749, 0.4775], ["C", "2i", 0.0938, 0.886, 0.6347], ["C", "2i", 0.1287, 0.9527, 0.8377], ["C", "2i", 0.14, 0.2651, 0.6833], ["C", "2i", 0.2489, 0.6741, 0.0215], ["C", "2i", 0.2538, 0.9324, 0.6469], ["C", "2i", 0.2897, 0.0014, 0.8553], ["C", "2i", 0.2893, 0.2998, 0.6642], ["C", "2i", 0.2984, 0.6024, 0.4852], ["C", "2i", 0.3009, 0.27, 0.5488], ["C", "2i", 0.343, 0.627, 0.6117], ["C", "2i", 0.3543, 0.989, 0.7598], ["C", "2i", 0.4102, 0.6372, 0.4268], ["C", "2i", 0.4366, 0.3044, 0.5032], ["C", "2i", 0.4973, 0.6875, 0.6762], ["N", "2i", 0.0352, 0.8938, 0.7312], ["N", "2i", 0.1711, 0.2103, 0.4607], ["N", "2i", 0.3957, 0.2784, 0.3797], ["H", "2i", 0.1048, 0.8301, 0.3914], ["H", "2i", 0.0729, 0.9592, 0.9095], ["H", "2i", 0.1323, 0.6855, 0.9423], ["H", "2i", 0.1799, 0.5544, 0.4316], ["H", "2i", 0.2589, 0.6027, 0.661], ["H", "2i", 0.2992, 0.9264, 0.5693], ["H", "2i", 0.3602, 0.0489, 0.9434], ["H", "2i", 0.3909, 0.3495, 0.7369], ["H", "2i", 0.3787, 0.6179, 0.3283], ["H", "2i", 0.481, 0.0227, 0.7711], ["H", "2i", 0.4617, 0.2886, 0.2256], ["Cl", "2i", 0.0419, 0.3787, 0.265], ["Cl", "2i", 0.118, 0.3042, 0.8226], ["Cl", "2i", 0.1907, 0.1721, 0.1121], ["Cl", "2i", 0.2337, 0.5272, 0.0869], ["Cl", "2i", 0.2674, 0.8034, 0.13], ["Cl", "2i", 0.3143, 0.0013, 0.3552], ["Cl", "2i", 0.425, 0.6724, 0.9682]], "relaxed_in": "r²SCAN+rVV10", "starting_structure": "a measured one from the Crystallography Open Database"}, "values": {"mean_charges_e": {"Co": 1.26, "C": 0.22, "N": -1.27, "H": 0.13, "Cl": -0.35}, "charges_of_unlike_sites_e": {"C1": 0.03, "C2": 0.53, "C3": 0.48, "C4": 0.53, "C5": 0.09, "C6": 0.34, "C7": -0.02, "C8": 0.0, "C9": 0.04, "C10": -0.03, "C11": 0.54, "C12": -0.02, "C13": -0.01, "C14": 0.0, "C15": 0.5, "C16": 0.53, "H1": 0.14, "H2": 0.15, "H3": 0.21, "H4": 0.12, "H5": 0.11, "H6": 0.12, "H7": 0.1, "H8": 0.12, "H9": 0.11, "H10": 0.13, "H11": 0.14, "Cl1": -0.56, "Cl2": -0.15, "Cl3": -0.61, "Cl4": -0.19, "Cl5": -0.18, "Cl6": -0.56, "Cl7": -0.21}, "mean_basin_volumes_Å3": {"Co": 7.9, "C": 9.8, "N": 10.9, "H": 5.7, "Cl": 29.7}}, "ground_state": {"method": "r²SCAN+rVV10", "program": "our DFT code", "energy_above_hull_meV_per_atom": 237, "magnetic_order": "none"}, "run_times": {"this_property": ["Our DFT code, r²SCAN+rVV10 single point with Bader charges (76 atoms, 48 k-points): 2.3 min on 16 vCPUs (Intel Xeon)."]}}